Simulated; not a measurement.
{"fragment": "SiCl3N(C(CH3)(NCH3))(CH3)", "formula": "SiC4H9N2Cl3", "face": "ScSi(010)", "about": "Part of a network of reactions for the thermal atomic layer deposition of ScSi on itself. The slab was cut from the crystal at rev-vdW-DF2's lattice (a = 3.975, b = 9.870, c = 3.658 Å), and is 7.6 Å thick, with its lowest 50% of atoms held and Sc and Si outermost. In rev-vdW-DF2 it had the lowest surface energy of 26 endings of 9 low-index faces that aren't polar, each in its smallest cell, at chemical potentials midway between those of the film's equilibria with its two neighbouring solids. In rev-vdW-DF2's tests of this slab with Cl, CO and an adatom, a finer k-mesh than the energies' moved an energy of adsorption by up to 0.01 eV (0.6%), a wider cell (where the site was the same) by 0.007 eV (0.3%), and more held layers by 0.02 eV (1.1%), where the percentages are of those energies' mean size. Its low work function can bring the program's warning of density in the vacuum, but 7.5 Å more vacuum moved the energies of HN(CH₃)₂, CH₃ and Br by at most 0.001 eV (0.1% of their binding).", "method": "Plane-wave PAW DFT. rev-vdW-DF2 made the structures and vibrations, from starts that learned potentials proposed, and r²SCAN+rVV10, optB88-vdW and RPBE are single points on those structures. optB88-vdW is close kin to rev-vdW-DF2, so their agreement shows little, and RPBE has no dispersion, so it binds large fragments too weakly. A star marks what is adsorbed. Each fragment is alone in its cell on a clean face, where a film that grows is crowded and rough. Energies are electronic, with no zero-point energy unless they say so. The slab is Sc44Si44, with its lowest 44 atoms held, in a cell of 1.60 nm² by 27.5 Å, with a dipole correction. Its k-mesh is 2×2 shifted for structures and 2×2 shifted for energies, which are extrapolated from a Gaussian smearing of 0.2 eV. Each energy had a search for lower electronic states. rev-vdW-DF2's also tested for a magnet, and the other methods have spin only where it found one. Free molecules and solids were relaxed in rev-vdW-DF2 too, in cells and meshes of their own, and each method has one cutoff for them and the slab. Atoms count as bonded within 1.22 times the sum of their covalent radii plus 0.1 Å, and hollows of different stacking aren't told apart. Wavenumbers are with the slab held still, so by the reduced mass the stretch of a bond to one of its atoms is too low, by up to about half where that atom is much the lighter.", "search": "The learned potential PET-MAD relaxed 112 starts, which were made by bringing the free molecule down onto the face, so a form that lies behind a barrier isn't among them. It then tried 96 changes to the lowest. Another learned potential relaxed 144 more starts. DFT relaxed 4 of the proposed structures.", "known_errors": ["Against 9 binding energies of H, O and small molecules on Ru, Rh and Ir, derived from measurements, the mean absolute error was 0.33 eV (29% of the mean size) in rev-vdW-DF2, 0.49 (43%) in r²SCAN+rVV10, 0.33 (29%) in optB88-vdW and 0.29 (25%) in RPBE. In rev-vdW-DF2, all of them were too strong. RPBE's error is mostly that of NH₃ and two alkanes, which it binds too weakly or not at all. In rev-vdW-DF2, 7 differences between them of over 0.2 eV (0.61 on average) were 25% off, and 100% had the right sign. So rev-vdW-DF2 missed our pass mark (0.2 eV and 25%, with differences under 50% off and 85% right in sign). Trends between faces are barely tested. No measured case had a halogen, a precursor or a large ligand, or was on Mo or a compound.", "A random 75 early fragments were searched again, about three times as hard and from another seed. In rev-vdW-DF2 that found a state over 0.1 eV lower (3% of a mean formation energy) in 6 of them, by at most 0.8 eV. The larger ones among them had had about 50 to 65 starts on PET-MAD, where later ones have 112."], "outcome": "No minimum was found in which it stays whole. In rev-vdW-DF2 the lowest of its starts relaxed to SiCl2N(C(CH3)(NCH3))(CH3)* + Cl*.", "run_times": ["a search for a fragment's poses with the learned potential PET-MAD (107 atoms): 1,600 s on 16 vCPUs (Intel Xeon).", "relaxations with a learned potential, and not DFT (107 atoms): 43 s on one shared H100.", "rev-vdW-DF2 relaxation of a slab, 5 runs (88 to 107 atoms): 95 to 1,768 s each on 16 vCPUs (AMD EPYC, Intel Xeon).", "rev-vdW-DF2 single point on a slab, with a search for lower electronic states, 2 runs (88 atoms): 34 to 303 s each on 16 vCPUs (AMD EPYC).", "r²SCAN+rVV10 single point on a slab, with a search for lower electronic states (88 atoms): 173 s on 16 vCPUs (Intel Xeon).", "optB88-vdW single point on a slab, with a search for lower electronic states (88 atoms): 49 s on 16 vCPUs (AMD EPYC).", "RPBE single point on a slab, with a search for lower electronic states (88 atoms): 48 s on 16 vCPUs (Intel Xeon)."]}